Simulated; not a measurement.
{"formula": "Hf2Al", "space_group": "I4/mcm", "property": "vacancy", "of": {"defect": "Hf vacancy", "ends_as": "Al on Hf's site beside a vacancy of Al", "charge": 0}, "method": {"name": "r²SCAN supercell, relaxed in a fixed cell", "program": "dft", "known_error": "In 25 pure metals the vacancy's energy was 0.3 eV from the measured one on average and up to 1.1 eV off; no alloy or metallic compound was checked, and of magnetic compounds only two oxides, whose O vacancies were 0.3 and 0.9 eV too high."}, "notes": ["It is in a supercell of 48 atoms that repeats every 10.5 Å.", "Its cell was run without spin, so no moment was looked for.", "The values leave out spin–orbit coupling."], "caution": "Some of these results are doubtful; see the notes after them.", "structure": {"cell": {"a": 6.815, "c": 5.232}, "sites": [["Hf", "8h", 0.1513, 0.6513, 0], ["Al", "4a", 0, 0, 0.25]], "relaxed_in": "r²SCAN", "starting_structure": "a calculated one from the Materials Project"}, "values": {"formation_energy_with_its_atom_put_in_its_element_eV": 2.53, "the_same_with_no_atom_moved_eV": 4.18, "element_as": "hcp Hf (space group P6_3/mmc)", "change_of_net_moment_muB": null}, "ground_state": {"method": "r²SCAN", "program": "dft", "energy_above_hull_meV_per_atom": 37, "magnetic_order": "none"}, "notes_on_the_results": {"notes": ["Relaxing moves the nearest atoms: 4 Al by between 2.72 Å inwards and 0.06 Å outwards; 7 Hf by 0.01 Å inwards on average. One Al atom moves into the empty site and leaves its own, so the defect is an antisite beside a vacancy of Al. The distances that shorten by 0.4 Å or more, to under 3.6 Å, are 1 Al–Hf from 4.74 to 2.93 Å, 1 Al–Hf from 4.70 to 3.15 Å, 1 Al–Hf from 6.01 to 3.23 Å, 2 Al–Hf from 4.72 to 3.34 Å, 1 Al–Al from 5.48 to 2.77 Å, 1 Al–Al from 4.82 to 2.86 Å and 1 more, which may include new bonds.", "A learned potential (PET-OMat) gave DFT its first guess, and found no other low minimum by pushing the atoms around this vacancy. The potential also relaxed nearby atoms of other elements into the empty site. Only its lowest result was a further starting structure for DFT, with one Al moved in from 2.9 Å away. That led to the lowest form. A form with the site still empty could persist behind a barrier, which wasn't calculated. Such a search can miss a still lower form. Also relaxed: the same site from its first guess, 1.09 eV higher (its largest move is Hf's 0.77 Å).", "The crystal lies above a mixture that has elemental Hf, so Hf's chemical potential in it may be above the element's, which would raise the energy by as much."]}, "run_times": {"this_property": ["The learned potential PET-OMat, relaxations of a supercell with a vacancy (47 atoms, 1 defect position): 27 s on 16 vCPUs (AMD EPYC).", "r²SCAN relaxation in a fixed cell, 2 runs (47 atoms, 3×3×3 k-mesh, 7 steps): 50 to 73 s each on 16 vCPUs.", "r²SCAN single point, 2 runs (6 atoms): 8 s (6×6×6 k-mesh) and 26 s (1,536 k-points) on 4 vCPUs (Intel Xeon).", "r²SCAN single point, 2 runs (47 atoms): 61 s (3×3×3 k-mesh) and 4.4 min (192 k-points) on 16 vCPUs (Intel Xeon).", "r²SCAN relaxation in a fixed cell, 2 runs (3×3×3 k-mesh): 2.4 min (47 atoms, 5 steps) and 4.2 min (48 atoms, 4 steps) on 16 vCPUs (Intel Xeon).", "r²SCAN single point (47 atoms, 192 k-points): 14 min on 16 vCPUs (Intel Xeon).", "Together these used 7.8 vCPU-hours.", "Its runs, timed or not, include those on the perfect crystal, but not any shared ones behind its element's energy.", "Besides those, the learned potential PET-OMat, relaxations with an atom of another element moved into the empty site: 5 min on 16 vCPUs (AMD EPYC), for 64 vacancies at once."]}}